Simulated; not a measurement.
{"formula": "RbZn4P3", "space_group": "P4/mmm", "property": "Bader charges", "method": {"name": "r²SCAN, with Bader's analysis of the density", "program": "our DFT code", "known_error": "In our tests on over 100 crystals, our DFT code's and VASP's mean charges of an element differed by 0.01 e in the median, and by about 0.3 e at most, in perchlorates, where our DFT code's match a calculation with all the electrons."}, "notes": ["Sites are numbered by element in the order of the structure's list, and are given only where an element's atoms differ by 0.05 e or more.", "A Bader charge is not an oxidation state: in a salt it's usually smaller, and in an alloy it also counts how the atoms share the space.", "Our own script averages the atoms' charges, and gives any maximum of the density on a bond between two like atoms of a non-metal or metalloid to those atoms."], "caution": "The crystal's structure or ground state is in some doubt; see the notes after the results.", "values": {"mean_charges_e": {"Rb": 0.81, "Zn": 0.64, "P": -1.13}, "charges_of_unlike_sites_e": {"P1": -1.19, "P2": -1.1}, "mean_basin_volumes_Å3": {"Rb": 27.8, "Zn": 13.7, "P": 27.4}}, "structure": {"cell": {"a": 4.033, "c": 10.14}, "sites": [["Rb", "1a", 0, 0, 0], ["Zn", "4i", 0, 0.5, 0.3444], ["P", "1b", 0, 0, 0.5], ["P", "2h", 0.5, 0.5, 0.2175]], "relaxed_in": "r²SCAN", "starting_structure": "a measured one from the Crystallography Open Database"}, "ground_state": {"method": "r²SCAN", "program": "our DFT code", "energy_above_hull_meV_per_atom": 0, "magnetic_order": "none"}, "notes_on_the_results": {"notes": ["The remaining notes are on the crystal's structure and ground state.", "Learned potentials relaxed some other structures of this formula and put them higher, and DFT didn't calculate them, so one may still be lower.", "In r²SCAN, a gap as narrow as this crystal's is often half the real one, or less."]}, "run_times": {"this_property": ["Our DFT code, r²SCAN single point with Bader charges (8 atoms, 256 k-points): 13 s on 4 vCPUs (AMD EPYC)."]}}